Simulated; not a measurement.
{"formula": "Cu2In2TeS3", "space_group": "C2", "property": "point defect", "of": {"defect": "Sn on In's site"}, "method": {"name": "DD-RSH-CAM supercell at one k-point, with the atoms held where r²SCAN left them after a search in PBEsol, and corrected for its size", "program": "VASP 6.6.1, with our DFT code for the band gap and the permittivities, our DFT code for the step to the valence-band top, and pydefect 0.10.1 for the correction", "known_error": "Seventeen donors' levels were 0.19 eV from measured ones on average, but the six deeper than 0.1 eV were 0.4 off and the worst 1.7. Any check of this hybrid's levels against measurement, here or in the notes, used r²SCAN's step from the supercell's highest filled level to the valence-band top. None was repeated with the hybrid's own step, which is used here. That step is calculated in our DFT code, and is taken to be the same in VASP."}, "notes": ["Those differ slightly, which adds to the error of any difference between the runs, and can by itself fail a check.", "Charges from +1 to −1 were calculated, in a supercell of 48 atoms whose images lie 10.7 Å apart. There, at one mean-value k-point, away from Γ, VASP relaxed nine defect structures with PBEsol, and then, with r²SCAN, the best at each charge that the defect held. A relaxation stops, often at its first step in the second functional, once it is predicted to gain under 4 meV more in the first or 8 meV in the second, and that gain is counted. One that runs out of steps may have up to 50 meV left. The size correction (after Kumagai and Oba) uses a static permittivity of 11.4 to 12.5 by axis, from our DFT code's perturbation theory with r²SCAN. That functional gives this crystal a direct gap of only 0.34 eV, so the permittivity is a rough one, from a coarse k-mesh that avoids the points of high symmetry.", "Only the nearest neighbours are listed, so longer bonds may be left out.", "The remaining notes are on the crystal's structure and ground state.", "r²SCAN puts Cu's and Ag's filled d levels too high, so such a compound's gap is typically 0.6 to 1.1 eV too narrow, and can close."], "caution": "Some of these results are doubtful; see the notes after them.", "structure": {"cell": {"a": 12.778, "b": 5.715, "c": 5.678, "beta": 116.22}, "sites": [["Cu", "4c", 0.1382, 0, 0.415], ["In", "4c", 0.1297, 0.4597, 0.8648], ["Te", "2a", 0, 0.7695, 0], ["S", "2b", 0, 0.1974, 0.5], ["S", "4c", 0.2498, 0.7282, 0.7255]], "relaxed_in": "r²SCAN", "starting_structure": "a calculated one from the Open Quantum Materials Database"}, "values": {"host_band_gap_eV": 1.33, "stable_charges": [1, -1], "further_charges_may_be_stable": true, "transition_levels": [{"charges": "+1/-1", "above_valence_band_eV": 1.14, "below_conduction_band_eV": 0.2}]}, "ground_state": {"method": "r²SCAN", "program": "our DFT code", "energy_above_hull_meV_per_atom": 29, "magnetic_order": "none"}, "notes_on_the_results": {"notes": ["VASP then ran DD-RSH-CAM on three of the defect's structures and on the perfect cell, with the atoms held. Those are the states that were stable in r²SCAN or might become so, and the hybrid hasn't tested any other charge. The valence-band top is the perfect cell's highest level, moved by DD-RSH-CAM's own step from its k-point to the true top, and the gap of 1.3 eV is DD-RSH-CAM's by our DFT code. These values leave out spin–orbit coupling, which narrows the ground state's gap by 0.02 eV. The step from the perfect cell's highest filled level to the valence-band top is 0.24 eV, by two DD-RSH-CAM runs in our DFT code on r²SCAN's structures: the perfect supercell at its one k-point, and the crystal's own cell on a k-mesh. Having only one k-point shifts that level, usually downwards through the exact exchange, and counting the step from it cancels that error. DD-RSH-CAM's share of exact exchange falls from 100% at short range to 10% at long range, which is the inverse of the crystal's electronic permittivity, and is half way between at 0.4 Å. In our tests DD-RSH-CAM gives Cu₂O its measured gap, but makes those of CuCl, CuBr and CuI 0.5 to 0.8 eV too wide.", "As the Fermi level rises through the gap, the defect's charge goes from +1 to −1. (+1/−1) lies 1.14 eV above the valence-band top and 0.20 eV below the conduction-band bottom. It takes more than one electron at once, but there the charge 0 lies 0.02 eV higher, so near that a negative U isn't shown.", "Counting from the valence-band top, the study from r²SCAN's energies, in HSE06's gap of 1.0 eV, has (+1/0) at 0.85 eV; (0/−1) at 0.99 eV. That puts (+1/0) 0.19 eV and (0/−1) 0.05 eV below HSE06's conduction-band bottom.", "At a charge of +1, it has 3 S at 2.48 to 2.52 Å and 1 Te at 2.76 Å, where In had 3 S at 2.50 to 2.53 Å and 1 Te at 2.76 Å. At a charge of −1, it has 3 S at 2.71 to 2.76 Å, 1 Cu at 3.00 Å and 1 Te at 3.03 Å, where In had 3 S at 2.50 to 2.53 Å and 1 Te at 2.76 Å, and lies 0.7 Å off the site.", "Not every starting structure settled in the search for a distortion that traps an electron at a charge of +1, so a lower state at a charge of 0 may have been missed."]}, "run_times": {"this_property": ["Our DFT code, r²SCAN DFPT permittivity and Born charges with their ground state (8 atoms, 200 k-points, 9×9×9 k-mesh for the density and further k-points of its own for the field's response): 3.0 min on 16 vCPUs (AMD EPYC).", "Our DFT code, RPA@r²SCAN dielectric matrix at one q-point with its ground state (8 atoms, 4 k-points, 776 empty bands, 150 eV screening cutoff): 14 s on 16 vCPUs (AMD EPYC).", "Our DFT code, DD-RSH-CAM single point (8 atoms, 75 k-points): 91 s on 16 vCPUs (AMD EPYC).", "Our DFT code, r²SCAN single point (8 atoms, 48 k-points): 7 s on 4 vCPUs (Intel Xeon 6975P-C).", "Our DFT code, HSE06 single point (8 atoms, 75 k-points): 71 s on 16 vCPUs (AMD EPYC).", "Our DFT code, r²SCAN single point with band energies (8 atoms, 5×5×5 k-mesh, bands at 4 k-points): 12 s on 4 vCPUs (AMD EPYC).", "Our DFT code, r²SCAN DFPT permittivity and Born charges with their ground state (8 atoms, 48 k-points): 5.6 min on 4 vCPUs (Intel Xeon 6975P-C).", "Our DFT code, r²SCAN DFPT Γ-point phonons with their ground state (8 atoms, 48 k-points): 58 min on 4 vCPUs (Intel Xeon 6975P-C).", "pydefect, finite-size charge corrections, 10 runs: 2 to 3 s each on 4 vCPUs, summing to 25 s.", "Our DFT code, DD-RSH-CAM single point of the perfect supercell for the step to the valence-band top (48 atoms, 1 k-point): 15 s on 16 vCPUs (Intel Xeon).", "Our DFT code, DD-RSH-CAM single point with band edges for the step to the valence-band top (8 atoms, 125 k-points): 19 s on 16 vCPUs (Intel Xeon).", "Its runs, timed or not, include those on the perfect crystal, and the semilocal search for the defect's structures."]}}